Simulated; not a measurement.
{"formula": "TaSi2", "space_group": "P6_222", "property": "barrier to an atom's migration", "of": {"atom": "Si", "mechanism": "vacancy", "path": "the easiest"}, "method": {"name": "r²SCAN in a supercell, on paths from nudged elastic bands in the learned potential PET-MAD", "program": "The DFT code, with UPET 0.3.1 and ASE 3.30 for the paths", "known_error": "For vacancies in eight pure metals in our tests, plain r²SCAN missed measured barriers by 0.12 eV on average."}, "notes": ["The barrier is the least energy, above the lowest form of one isolated vacancy, at which the hops that were found join into an endless path. The energy to make the vacancy, its binding to other defects, and zero-point motion are left out.", "The supercell has 72 atoms and repeats every 9.6 Å, with the crystal's lattice held. The vacancy is neutral, since the crystal is a metal.", "The potential's own values and the size corrections come from structures that the learned potential PET-MAD relaxed and DFT didn't. The potential was trained on r²SCAN.", "Only hops between Si's own sites were tried, though in an alloy a path through another element's may be lower.", "Each energy has its own size correction, for the strain between the defect and its periodic copies, which the potential finds in a cell of 216 atoms.", "Fixed settings of the search for hops, unless a run says otherwise: BFGS relaxes the defect's forms to 0.015 eV/Å or for 150 steps, whichever comes first. A band starts with 5 to 9 images between its ends, and has springs of 1 eV/Å² and the improved tangent. FIRE moves it to 0.3 eV/Å or for 25 steps, and then, with its top image climbing and looser limits for the others, to 0.04 eV/Å or for 80 steps. A band that passes a resting place is split there. A top image that hasn't settled is then moved on its own, by BFGS. A hop is given up if its ends relax to other places, if over 0.12 eV/Å is left on its top image, or if an atom jumps over 2.2 Å between images. In a larger cell BFGS relaxes each form and saddle to 0.01 eV/Å or for 110 steps, with a saddle kept from moving along its band. Any band still running 120 minutes into the search is stopped, and so is any relaxation at 180 minutes.", "Fixed settings of DFT's correction of a hop: it takes up to 10 quasi-Newton steps, which start from the potential's force constants and move no atom over 0.2 Å. They end once the next is predicted to change the energy by under 0.02 eV, or 0.06 after the last that is allowed, and that change is added. A saddle whose first forces reach 0.15 eV/Å (rms) is also tested by a step off it.", "The values leave out spin–orbit coupling."], "caution": "Some of these results are doubtful; see the notes after them.", "structure": {"cell": {"a": 4.78, "c": 6.555}, "sites": [["Ta", "3c", 0.5, 0, 0], ["Si", "6i", 0.1583, 0.3166, 0]], "relaxed_in": "r²SCAN", "starting_structure": "a calculated one from the Materials Project"}, "values": {"barrier_eV": 0.5, "path_crosses_the_crystal": "along a, or along a like direction in a separate row", "hops_calculated_in_DFT": [{"between": "two Si sites", "length_Å": 2.83, "direction": "along ⟨1 −1 0⟩", "saddle_above_the_lowest_form_eV": 0.5}], "neighbours_of_the_moving_atom": {"at_the_limiting_saddle": "2 Si at 2.38 Å and 3 Ta at 2.52 to 2.60 Å", "nearest_other_atom_there": "Ta at 2.97 Å", "nearest_Si_there_had_they_not_moved": "2.31 Å", "nearest_Si_when_it_is_on_its_lattice_site": "5 at 2.55 to 2.83 Å"}, "size_correction_in_the_barrier_eV": 0.02, "by_the_learned_potential_alone": {"barrier_eV": 0.34, "energies_along_the_limiting_hop_without_size_correction_eV": [0.01, 0.2, 0.31, 0.33, 0.3, 0.19, 0.01], "limiting_hop_bows_by_Å": 0.3}}, "ground_state": {"method": "r²SCAN", "program": "dft", "energy_above_hull_meV_per_atom": 0, "magnetic_order": "none"}, "notes_on_the_results": {"notes": ["On the potential's vacancy and saddle, r²SCAN found forces of 0.12 eV/Å (rms). Relaxing them in r²SCAN moved atoms by up to 0.04 Å. That took 1 step for the vacancy and 1 step for the saddle.", "Joining hops into one network in all three directions takes 0.93 eV, by a calculation that rests partly on structures which only the potential relaxed.", "In the supercell the potential has 0.33 eV for the saddle that limits its own easiest path, and on the same structures, with no atom moved, a second potential, PET-OMat, has 0.51 eV.", "The search follows a limited number of forms and hops, and can miss a lower path. Of 5 candidate hops, 3 were followed to a saddle."]}, "run_times": {"this_property": ["The learned potential PET-MAD, relaxations and nudged elastic bands for a vacancy's hops (71 atoms, at least 3 paths, minima and saddles relaxed again with 215 atoms): 3.0 min on 16 vCPUs (AMD EPYC).", "The learned potential PET-MAD, finite-difference Hessian to precondition DFT's steps, 2 runs (71 atoms): 51 to 58 s each on 4 vCPUs (Intel Xeon).", "r²SCAN single point, 4 runs (71 atoms, 100 k-points): 2.9 to 5.0 min each on 16 vCPUs, summing to 16 min.", "Together these used 5.2 vCPU-hours."]}}